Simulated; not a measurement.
{"formula": "La2Cu2Al3", "space_group": "C2/m", "property": "electric field gradients and quadrupole couplings", "method": {"name": "r²SCAN", "program": "dft", "known_error": "In our tests on 74 crystals, 83 quadrupole couplings of various elements lay typically 10% from the measured ones, and within 25% four times in five, though small ones can be far off."}, "notes": ["The gradients are for atoms at rest. Vzz is the tensor's principal value of largest size. A coupling is the size of eQVzz/h, for the isotope's tabulated quadrupole moment Q (Stone, IAEA, INDC(NDS)-0833, 2021). A site's number counts its element's sites in the structure's order."], "caution": "Some of these results are doubtful; see the notes after them.", "values": {"sites": {"La": {"Vzz_1e21_V_per_m2": 21.9, "asymmetry": 0.45, "isotope": "139La", "quadrupole_coupling_size_MHz": 109, "highest_NQR_line_MHz": 22.9}, "Cu": {"Vzz_1e21_V_per_m2": 1.55, "asymmetry": 0.19, "Vzz_axis": "at 46° to its shortest bond (to Al)", "isotope": "63Cu", "quadrupole_coupling_size_MHz": 8.22, "highest_NQR_line_MHz": 4.13}, "Al1": {"Vzz_1e21_V_per_m2": -1.1, "asymmetry": 0.45, "isotope": "27Al", "quadrupole_coupling_size_MHz": 3.9, "highest_NQR_line_MHz": 1.13}, "Al2": {"Vzz_1e21_V_per_m2": 1.26, "asymmetry": 0.63, "isotope": "27Al", "quadrupole_coupling_size_MHz": 4.48, "highest_NQR_line_MHz": 1.26}}}, "structure": {"cell": {"a": 11.265, "b": 4.163, "c": 7.383, "beta": 123.11}, "sites": [["La", "4i", 0.3724, 0, 0.2355], ["Cu", "4i", 0.3655, 0, 0.8014], ["Al", "2a", 0, 0, 0], ["Al", "4i", 0.1552, 0, 0.4324]], "relaxed_in": "r²SCAN", "starting_structure": "a calculated one from the Alexandria database"}, "ground_state": {"method": "r²SCAN", "program": "dft", "energy_above_hull_meV_per_atom": 33, "magnetic_order": "none"}, "notes_on_the_results": {"notes": ["By Löwdin's projections, Cu's d orbitals hold 9.69 electrons, and dxy + dx²−y² − (dxz + dyz)/2 − dz² is +0.01, with z along the axis of Vzz. These counts move charge from anions to cations, so they compare only between sites with like neighbours, and to about 0.03 electron. A positive imbalance makes Vzz more positive, but uneven p orbitals, which aren't counted, often outweigh it.", "At La, Al1 and Al2, a coarser mesh of k-points may change the gradient by up to a quarter, or by 0.04 × 10²¹ V/m² where it is small."]}, "run_times": {"this_property": ["r²SCAN single point with electric field gradients, 2 runs (7 atoms): 9 s (1,323 k-points) and 23 s (2,673 k-points) on 16 vCPUs (AMD EPYC).", "r²SCAN single point (7 atoms, 672 k-points): 12 s on 16 vCPUs (AMD EPYC).", "Together these used 12 vCPU-minutes."]}}